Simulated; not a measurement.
{"formula": "CdGa2S4", "space_group": "I-4", "property": "relaxed structure and ground state", "method": {"name": "r²SCAN-L", "program": "VASP 6.6.1", "in_general": "The crystal is relaxed with density functional theory in VASP, a plane-wave PAW code, using r²SCAN-L, a meta-GGA functional that takes the density's Laplacian in place of the orbitals' kinetic energy, with spin. DFT starts from a learned potential's guess (PET-MAD or PET-OMat) where that lies near the starting structure, and from the starting structure too where the guess goes far. A few collinear magnetic orders are tried wherever a moment survives, and the relaxation keeps the starting symmetry unless such an order lowers it. All this is at 0 K, for perfectly ordered crystals, without zero-point energy, spin–orbit coupling, a Hubbard U or long-range dispersion forces. VASP gives the energies, forces and stresses, and our own optimiser moves the atoms and the cell, with the stress corrected for the finite cutoff. With moments it converges badly in VASP at these settings. In our tests on 16 small magnets a tenth of its runs failed, and only four crystals had a result after four or more hours on 16 CPUs. Four elements that it doesn't take here converged in it to energies that seem too low by over 0.1 eV per atom, and a compound could do the same.", "caveats": ["In our tests this functional took one or more elements, which it isn't run on, to energies that seem too low by over 0.1 eV per atom. A compound could do the same."]}, "values": {"volume_Å3_per_atom": 22.91, "density_g_per_cm3": 3.94, "formation_energy_eV_per_atom": -0.812, "band_gap_eV": 2.47, "least_direct_gap_eV": 2.47, "magnetic_order": "none"}, "structure": {"cell": {"a": 5.607, "c": 10.203}, "sites": [["Cd", "2a", 0, 0, 0], ["Ga", "2b", 0, 0, 0.5], ["Ga", "2c", 0, 0.5, 0.25], ["S", "8g", 0.232, 0.2281, 0.6361]], "relaxed_in": "r²SCAN-L", "starting_structure": "a measured one from the Crystallography Open Database", "before_relaxation": {"space_group": "I-4", "cell": {"a": 5.576, "c": 10.074}, "sites": [["Cd", "2a", 0, 0, 0], ["Ga", "2b", 0, 0, 0.5], ["Ga", "2c", 0, 0.5, 0.25], ["S", "8g", 0.23, 0.24, 0.64]]}}, "measured": ["Measured at an unlisted temperature: a = 5.576 Å and c = 10.074 Å (Hahn et al., Zeitschrift für anorganische und allgemeine Chemie 279, 241, 1955; COD 1537372). The relaxed volume is 2.4% larger. In the measured cell, the relaxed fractional coordinates put every atom within 0.08 Å of its measured place."], "notes_on_the_results": {"notes": ["Relaxed CdGa₂S₄: space group I-4, 7 atoms in the primitive cell, 22.91 Å³ per atom, 3.94 g/cm³", "Neighbours: Cd has 4 S at 2.55 Å [CdS₄ tetrahedron, angles 107 to 114°]. Ga1 has 4 S at 2.29 Å [GaS₄ tetrahedron, angles 105 to 112°]. Ga2 has 4 S at 2.29 Å [GaS₄ tetrahedron, angles 105 to 119°]. S has 2 Ga at 2.29 Å (112° apart) and 1 Cd at 2.55 Å. The shortest Cd–Ga distance is 3.79 Å and Ga–Ga 3.79 Å.", "Formation energy: −0.812 eV per atom, from hcp Cd (space group P6_3/mmc), α-Ga (space group Cmce) and orthorhombic S₈ (space group Fddd).", "Magnetism: no moments survive from a start with parallel spins.", "Band gap (r²SCAN-L): 2.47 eV, direct, at Γ."]}, "run_times": {"this_calculation": ["VASP, r²SCAN-L single point, 2 runs (7 atoms): 69 s (32 k-points, spin-polarised, light settings) and 1.8 min (128 k-points) on 4 vCPUs (Intel Xeon).", "The learned potential PET-OMat, finite-difference Hessian to precondition DFT's relaxation (7 atoms): 10 s on 4 vCPUs (Intel Xeon).", "VASP, r²SCAN-L relaxation (7 atoms, 32 k-points, 3 steps): 2.6 min on 16 vCPUs (Intel Xeon).", "VASP, r²SCAN-L single point with band energies (7 atoms, 4×4×4 k-mesh, bands at 168 k-points): 3.7 min on 16 vCPUs (AMD EPYC).", "Together these used 1.9 vCPU-hours."]}}